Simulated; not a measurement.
{"formula": "MnF2", "space_group": "Pa-3", "property": "magnetic ordering temperature, exchange couplings and magnons", "method": {"name": "r²SCAN+U (U = 1.7 eV on Mn) fit to collinear orders' energies, with a classical Monte Carlo", "program": "The DFT code and UppASD 6.0.2", "known_error": "On oxides and fluorides with a U it was mostly too low, and came within a quarter of the measured ordering temperature for 7 of 9 in our first test but only 1 of 11 in a second, where it gave 0.1 to 2 times the measured one, and it was far too high for a ferromagnetic iodide."}, "notes": ["These values belong to the calculated collinear order, which may well not be the real one, and another order would have others.", "The couplings are from the energies of collinear orders, with the relaxed crystal held. 11 runs were made, in cells of up to 24 atoms. The k-meshes have 27 to 54 points.", "The Curie–Weiss temperature is much rougher than an ordering temperature, and can have the wrong sign where couplings compete.", "A coupling's neighbours are the number of such pairs that an atom of its first site has, on average.", "With the same couplings, quantum spins S would have mean-field and Curie–Weiss temperatures (S + 1)/S times as large as these classical ones.", "With a U the couplings and magnons may still be too strong. Classical spins order too low, which can hide that in the temperature.", "The remaining notes are on the crystal's structure and ground state.", "In our tests on five chlorides and bromides, the gap in r²SCAN with a U was up to 1.5 eV too narrow. We have tested no fluoride, whose gap may be several eV too narrow.", "r²SCAN+U can choose the wrong magnetic order, or give one to a crystal that really has none."], "caution": "Some of these results are doubtful; see the notes after them.", "structure": {"cell": {"a": 5.245}, "sites": [["Mn", "4a", 0, 0, 0], ["F", "8c", 0.3363, 0.3363, 0.3363]], "relaxed_in": "r²SCAN+U (U = 1.7 eV on Mn)", "starting_structure": "a calculated one from the Alexandria database"}, "values": {"neel_temperature_K": 9.6, "mean_field_temperature_K": 27, "curie_weiss_temperature_K": -80, "model_keeps_the_order": true, "magnon_bandwidth_meV": 5.5, "mean_spins_with_what_they_induce_μB": {"Mn": 5.0}, "chief_couplings": [{"pair": "Mn–Mn", "distance_Å": 3.71, "neighbours": 12, "spins": "67% opposed", "J_meV": -1.72}, {"pair": "Mn–Mn", "distance_Å": 5.24, "neighbours": 6, "spins": "parallel", "J_meV": 0.01}, {"pair": "Mn–Mn", "distance_Å": 6.42, "neighbours": 12, "spins": "67% opposed", "J_meV": -0.02}]}, "measured": ["Measured on MnF2 (phase not stated): Curie-Weiss temperature -82 K (body-centred tetragonal magnetic ion lattice).", "Measured on MnF2 (P42/mnm): Curie-Weiss temperature -80 K.", "Measured on MnF2 (P42/mnm): Néel temperature 70 K (magnetic susceptibility).", "Measured on MnF2 (P42/mnm): Néel temperature 67 K.", "Measured on MnF2 (rutile, P42/mnm): Néel temperature 67 K."], "ground_state": {"method": "r²SCAN+U", "program": "dft", "energy_above_hull_meV_per_atom": 8, "magnetic_order": "antiferromagnetic"}, "notes_on_the_results": {"notes": ["They are fitted to E = −Σ J e·e over pairs of unit vectors, so a positive J favours parallel spins. There are 4 couplings, out to 7.4 Å, which take in those of longer bonds. Of the couplings, 1 is too small to tell from none, and taken as none. The fit has no separate term for 2 bonds within that reach, the shortest at 6.42 Å, so their couplings are either missing or taken in by others. The fit misses the energies by 0.01 meV per spin, where those energies span 14 meV per spin.", "All of one atom's couplings add up to: Mn +7.02 meV. In such a sum each counts as positive where it favours this order. In the model, parallel spins lie 14 meV per spin above this order, with the structure held.", "In the model this order is stable against every small turn, so no spiral, canting or other order lies lower.", "Couplings that oppose this order cancel 50% of those that favour it. The Monte Carlo's figure is sensitive to errors in that share.", "The magnons are from linear spin-wave theory without anisotropy, and a softer mode lies below the long waves, so no speed is given for them.", "The remaining notes are on the crystal's structure and ground state.", "The crystal lies 8 meV per atom above another structure of this formula, a measured one (COD 9007535) in space group P4_2/mnm."]}, "run_times": {"this_property": ["r²SCAN+U single point, 9 runs (spin-polarised): from 14 s (12 atoms, 54 k-points) to 45 s (24 atoms, 36 k-points) on 4 vCPUs (Intel Xeon), summing to 4.6 min.", "r²SCAN+U single point, 2 runs (24 atoms, spin-polarised): 5 s (45 k-points) and 23 s (3×3×3 k-mesh) on 16 vCPUs.", "UppASD, classical Heisenberg Monte Carlo temperature scan with the model's ground state and spin waves (4 spins and 60 couplings per cell, supercells of some thousands of spins): 19 s on 16 vCPUs (Intel Xeon).", "Together these used 31 vCPU-minutes."]}}